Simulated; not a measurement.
{"formula": "TiTaO4", "space_group": "Cmm2", "property": "infrared spectrum", "method": {"name": "r²SCAN+U (U = 1.4 eV on Ti), from the harmonic vibrations at Γ and the Born charges, with those charges from Berry phases, and with the electronic permittivity in HSE06", "program": "dft", "known_error": "In our tests of r²SCAN on 200 measured infrared and Raman lines of 41 crystals, half of the frequencies were within 1.6% and nine in ten within 7%, soft ones worst, but no intensity was compared with a measurement; none of those tests was on a magnet."}, "notes": ["In our tests HSE06's electronic permittivity was 5% below the measured one in MnO, and 7 to 25% below PBEsol+U's in four oxides.", "By symmetry, the optical modes are 6A2, seen in Raman spectra alone; and 17A1 + 14B1 + 14B2, seen in both Raman and infrared spectra.", "Only a few kinds of bond are examined in naming a mode's motion, so it may also stretch others.", "The magnetic order has less symmetry than the atoms, and the modes are averaged over its domains, so any splitting that it causes is left out.", "The lines are at their harmonic, transverse frequencies, and a negative one is imaginary. Stability away from Γ wasn't calculated. Intensities are areas, averaged over directions and for a mole of the formula as it's written. A relative one has the largest as 100, and is null where symmetry forbids the line. Brackets give the direction of the field that is absorbed. Only the main shares of the kinetic energy are given.", "The values leave out spin–orbit coupling.", "The remaining notes are on the crystal's structure and ground state.", "r²SCAN+U can choose the wrong magnetic order, or give one to a crystal that really has none.", "A U can give moments to a compound with one d electron that really has none, as it does the metal SrVO₃, and VO₂, whose ions really pair."], "caution": "Some of these results are doubtful; see the notes after them.", "values": {"infrared_active_lines": 45, "strongest_line_cm-1": null, "as_calculated_for_the_unstable_structure": {"strongest_line_cm-1": 499, "its_intensity_km_per_mol": 1337, "total_intensity_km_per_mol": 9971, "highest_polar_longitudinal_frequency_cm-1": 849, "lines": [{"frequency_cm-1": -580, "symmetry": "B1 (∥ a)", "relative_intensity": 78, "raman_active": true, "kinetic_energy": "O 87%", "motion": "stretches Ta–O and Ti–O"}, {"frequency_cm-1": 54, "symmetry": "B2 (∥ b)", "relative_intensity": 0, "raman_active": true, "kinetic_energy": "Ta 90%"}, {"frequency_cm-1": 76, "symmetry": "B1 (∥ a)", "relative_intensity": 8, "raman_active": true, "kinetic_energy": "Ta 79%"}, {"frequency_cm-1": 126, "symmetry": "A1 (∥ c)", "relative_intensity": 2, "raman_active": true, "kinetic_energy": "Ta 76%, Ti 17%"}, {"frequency_cm-1": 140, "symmetry": "A2", "relative_intensity": null, "raman_active": true, "kinetic_energy": "O 100%"}, {"frequency_cm-1": 141, "symmetry": "B2 (∥ b)", "relative_intensity": 0, "raman_active": true, "kinetic_energy": "Ta 48%, Ti 41%"}, {"frequency_cm-1": 150, "symmetry": "B1 (∥ a)", "relative_intensity": 0, "raman_active": true, "kinetic_energy": "Ta 49%, Ti 42%"}, {"frequency_cm-1": 204, "symmetry": "B2 (∥ b)", "relative_intensity": 25, "raman_active": true, "kinetic_energy": "Ta 54%, O 31%, Ti 15%"}, {"frequency_cm-1": 206, "symmetry": "B1 (∥ a)", "relative_intensity": 49, "raman_active": true, "kinetic_energy": "O 53%, Ta 38%"}, {"frequency_cm-1": 215, "symmetry": "A2", "relative_intensity": null, "raman_active": true, "kinetic_energy": "O 100%"}, {"frequency_cm-1": 217, "symmetry": "A1 (∥ c)", "relative_intensity": 1, "raman_active": true, "kinetic_energy": "Ta 82%"}, {"frequency_cm-1": 225, "symmetry": "B2 (∥ b)", "relative_intensity": 17, "raman_active": true, "kinetic_energy": "O 80%, Ti 17%"}, {"frequency_cm-1": 228, "symmetry": "A2", "relative_intensity": null, "raman_active": true, "kinetic_energy": "O 100%"}, {"frequency_cm-1": 238, "symmetry": "B1 (∥ a)", "relative_intensity": 56, "raman_active": true, "kinetic_energy": "O 40%, Ti 38%, Ta 23%"}, {"frequency_cm-1": 248, "symmetry": "A1 (∥ c)", "relative_intensity": 20, "raman_active": true, "kinetic_energy": "Ta 42%, Ti 35%, O 23%"}, {"frequency_cm-1": 256, "symmetry": "B2 (∥ b)", "relative_intensity": 13, "raman_active": true, "kinetic_energy": "Ti 51%, O 32%, Ta 17%"}, {"frequency_cm-1": 271, "symmetry": "B1 (∥ a)", "relative_intensity": 11, "raman_active": true, "kinetic_energy": "Ti 60%, O 31%"}, {"frequency_cm-1": 282, "symmetry": "B2 (∥ b)", "relative_intensity": 3, "raman_active": true, "kinetic_energy": "O 90%"}, {"frequency_cm-1": 286, "symmetry": "A1 (∥ c)", "relative_intensity": 94, "raman_active": true, "kinetic_energy": "O 45%, Ti 38%, Ta 17%"}, {"frequency_cm-1": 303, "symmetry": "B2 (∥ b)", "relative_intensity": 4, "raman_active": true, "kinetic_energy": "Ti 51%, O 44%"}, {"frequency_cm-1": 305, "symmetry": "B1 (∥ a)", "relative_intensity": 0, "raman_active": true, "kinetic_energy": "O 87%"}, {"frequency_cm-1": 310, "symmetry": "B1 (∥ a)", "relative_intensity": 1, "raman_active": true, "kinetic_energy": "O 68%, Ti 27%"}, {"frequency_cm-1": 311, "symmetry": "A1 (∥ c)", "relative_intensity": 63, "raman_active": true, "kinetic_energy": "Ti 74%, O 23%", "motion": "stretches Ti–O"}, {"frequency_cm-1": 314, "symmetry": "B2 (∥ b)", "relative_intensity": 32, "raman_active": true, "kinetic_energy": "Ti 77%", "motion": "stretches Ti–O"}, {"frequency_cm-1": 330, "symmetry": "A1 (∥ c)", "relative_intensity": 16, "raman_active": true, "kinetic_energy": "Ti 88%"}, {"frequency_cm-1": 332, "symmetry": "B1 (∥ a)", "relative_intensity": 1, "raman_active": true, "kinetic_energy": "Ti 53%, O 27%, Ta 20%"}, {"frequency_cm-1": 337, "symmetry": "A2", "relative_intensity": null, "raman_active": true, "kinetic_energy": "O 100%"}, {"frequency_cm-1": 378, "symmetry": "A2", "relative_intensity": null, "raman_active": true, "kinetic_energy": "O 100%"}, {"frequency_cm-1": 405, "symmetry": "B1 (∥ a)", "relative_intensity": 4, "raman_active": true, "kinetic_energy": "O 87%", "motion": "stretches Ti–O"}, {"frequency_cm-1": 411, "symmetry": "B2 (∥ b)", "relative_intensity": 7, "raman_active": true, "kinetic_energy": "O 96%", "motion": "stretches Ta–O"}, {"frequency_cm-1": 414, "symmetry": "B2 (∥ b)", "relative_intensity": 0, "raman_active": true, "kinetic_energy": "O 91%", "motion": "stretches Ti–O"}, {"frequency_cm-1": 425, "symmetry": "A1 (∥ c)", "relative_intensity": 0, "raman_active": true, "kinetic_energy": "O 94%", "motion": "stretches Ti–O"}, {"frequency_cm-1": 426, "symmetry": "A2", "relative_intensity": null, "raman_active": true, "kinetic_energy": "O 100%"}, {"frequency_cm-1": 441, "symmetry": "B1 (∥ a)", "relative_intensity": 4, "raman_active": true, "kinetic_energy": "O 94%", "motion": "stretches Ti–O and Ta–O"}, {"frequency_cm-1": 442, "symmetry": "B2 (∥ b)", "relative_intensity": 3, "raman_active": true, "kinetic_energy": "O 95%", "motion": "stretches Ti–O"}, {"frequency_cm-1": 450, "symmetry": "B1 (∥ a)", "relative_intensity": 2, "raman_active": true, "kinetic_energy": "O 96%", "motion": "stretches Ti–O and Ta–O"}, {"frequency_cm-1": 480, "symmetry": "A1 (∥ c)", "relative_intensity": 2, "raman_active": true, "kinetic_energy": "O 98%", "motion": "stretches Ti–O"}, {"frequency_cm-1": 490, "symmetry": "B2 (∥ b)", "relative_intensity": 52, "raman_active": true, "kinetic_energy": "O 97%", "motion": "stretches Ta–O"}, {"frequency_cm-1": 494, "symmetry": "A1 (∥ c)", "relative_intensity": 0, "raman_active": true, "kinetic_energy": "O 94%", "motion": "stretches Ti–O"}, {"frequency_cm-1": 499, "symmetry": "B1 (∥ a)", "relative_intensity": 100, "raman_active": true, "kinetic_energy": "O 95%", "motion": "stretches Ta–O"}, {"frequency_cm-1": 533, "symmetry": "A1 (∥ c)", "relative_intensity": 1, "raman_active": true, "kinetic_energy": "O 95%", "motion": "stretches Ti–O and Ta–O"}, {"frequency_cm-1": 576, "symmetry": "B2 (∥ b)", "relative_intensity": 5, "raman_active": true, "kinetic_energy": "O 99%", "motion": "stretches Ta–O"}, {"frequency_cm-1": 581, "symmetry": "A1 (∥ c)", "relative_intensity": 0, "raman_active": true, "kinetic_energy": "O 94%", "motion": "stretches Ta–O and Ti–O"}, {"frequency_cm-1": 589, "symmetry": "B2 (∥ b)", "relative_intensity": 44, "raman_active": true, "kinetic_energy": "O 94%", "motion": "stretches Ta–O"}, {"frequency_cm-1": 596, "symmetry": "B1 (∥ a)", "relative_intensity": 11, "raman_active": true, "kinetic_energy": "O 97%", "motion": "stretches Ta–O"}, {"frequency_cm-1": 618, "symmetry": "A1 (∥ c)", "relative_intensity": 0, "raman_active": true, "kinetic_energy": "O 99%", "motion": "stretches Ta–O"}, {"frequency_cm-1": 657, "symmetry": "A1 (∥ c)", "relative_intensity": 7, "raman_active": true, "kinetic_energy": "O 95%", "motion": "stretches Ti–O and Ta–O"}, {"frequency_cm-1": 686, "symmetry": "A1 (∥ c)", "relative_intensity": 4, "raman_active": true, "kinetic_energy": "O 92%", "motion": "stretches Ta–O"}, {"frequency_cm-1": 744, "symmetry": "A1 (∥ c)", "relative_intensity": 0, "raman_active": true, "kinetic_energy": "O 96%", "motion": "stretches Ta–O and Ti–O"}, {"frequency_cm-1": 789, "symmetry": "A1 (∥ c)", "relative_intensity": 0, "raman_active": true, "kinetic_energy": "O 99%", "motion": "stretches Ta–O and Ti–O"}, {"frequency_cm-1": 849, "symmetry": "A1 (∥ c)", "relative_intensity": 0, "raman_active": true, "kinetic_energy": "O 100%", "motion": "stretches Ta–O"}]}}, "structure": {"cell": {"a": 6.649, "b": 6.706, "c": 9.225}, "sites": [["Ti", "2a", 0, 0, 0], ["Ti", "2a", 0, 0, 0.3238], ["Ti", "2b", 0, 0.5, 0.4941], ["Ta", "2a", 0, 0, 0.6552], ["Ta", "2b", 0, 0.5, 0.1708], ["Ta", "2b", 0, 0.5, 0.8311], ["O", "4d", 0.1999, 0, 0.8224], ["O", "4d", 0.2003, 0, 0.5033], ["O", "4d", 0.2051, 0, 0.1549], ["O", "4e", 0, 0.2991, 0.3221], ["O", "4e", 0, 0.2977, 0.6703], ["O", "4e", 0, 0.3103, 0.9923]], "relaxed_in": "r²SCAN+U (U = 1.4 eV on Ti)", "starting_structure": "a guess, made by putting other elements into another crystal's structure, and relaxing or resizing it with learned potentials"}, "ground_state": {"method": "r²SCAN+U", "program": "dft", "energy_above_hull_meV_per_atom": 9, "magnetic_order": "antiferromagnetic", "kind_of_order_is_decided_in_this_method": false}, "notes_on_the_results": {"notes": ["The second strongest line, at 286 cm⁻¹, is 94% as strong as the strongest, so a small error could make them change places. No line or strength counts as a value, since the structure is unstable.", "The Born charges, as means over directions and each element's atoms, are 4.05 for Ti, 7.53 for Ta and −2.89 for O. A line's dipole needn't follow from the mean Born charges, since their principal values run from 2.64 to 5.58 for Ti, from 5.23 to 10.57 for Ta and from −6.75 to −1.10 for O.", "An imaginary frequency means that in r²SCAN+U the crystal would distort along that vibration. Moving the atoms along the vibration at 580i cm⁻¹ would lower the space group to Cm.", "The remaining notes are on the crystal's structure and ground state.", "The crystal lies 9 meV per atom above another structure of this formula, one from the Materials Project in space group I4_1md.", "The magnetic order is undecided, since the lowest states are too close to rank with confidence.", "The gap depends on the order: in r²SCAN+U and on the same k-points, another state, with a net moment of 1.0 μB per formula unit, has a gap that is 0.29 eV narrower."]}, "run_times": {"this_property": ["r²SCAN+U finite-difference Γ-point phonons with their ground state (36 atoms, 64 k-points, spin-polarised): 1.8 h on 16 vCPUs (AMD EPYC).", "r²SCAN+U single point with Berry-phase polarisation, 109 runs (36 atoms, 128 k-points, spin-polarised): 94 s to 4.3 min each on 16 vCPUs (AMD EPYC), summing to 5.9 h.", "HSE06 single point (36 atoms, 20 k-points, spin-polarised): 93 min on 16 vCPUs (AMD EPYC).", "HSE06 DFPT permittivity and Born charges with their ground state (36 atoms, 20 k-points, further k-points of its own for the field's response, spin-polarised): 26 min on 32 vCPUs (AMD EPYC).", "Together these used 162 vCPU-hours."]}}